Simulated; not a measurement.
{"material": "amorphous Si₀.₆Al₀.₄O₁.₅₄N₀.₁₇ on GaN", "family": "amorphous insulators on GaN and silicon carbide", "design": {"channel": "GaN", "host": "Si", "guest": "Al", "share": 0.4, "nitrogen": 0.1}, "what": "one cell of amorphous Si₀.₆Al₀.₄O₁.₅₄N₀.₁₇", "formula": "Al18N8O69Si27", "method": "Quenched from the melt with the learned potential PET-MAD, which also gave the vibrations, and relaxed with its cell in r²SCAN (our DFT code). The gap with vibrations is from one snapshot, so its difference from the gap at rest is noisy. A gap is at Γ. It passes over one filled level for every 20 anions, and up to as many empty ones that are spread over fewer than ten atoms. The optical permittivity is from r²SCAN in VASP.", "check_against_measurements": {"summary": "Barriers for holes were compared with 18 photoemission values from three groups, mostly of simple oxides on GaN. A change of insulator within one group's values was 0.63 eV off, against 1.03 eV for predicting no change, but among the metal oxides alone it was hardly better than predicting no change. Barriers for electrons failed the same check (1.6 eV off, no better than no change), and oxynitrides, the interface's own dipole and the other properties are unchecked.", "properties": {"barrier for holes": {"bar": "missed, with an error in a change of 0.63 eV, where 0.5 was allowed and predicting no change gives 1.03", "least_change_taken_as_resolved": "0.65 eV"}}, "failed": {"barrier for electrons": "an error in a change of 1.63 eV, against a bar of 0.50 and 1.60 for predicting no change"}}, "known_limit": "Against 12 measured cases on GaN and SiC, ten of this method's conduction edges were within about 0.8 eV, as often high as low. MgO's was about 3 eV too low, and that of an oxide of Al and Ti 1.5 eV too high. So a change in the barrier for electrons between insulators was no better than predicting none.", "caveats": ["By our own rule, a cell is partly crystallised if its cations' strongest Bragg peak is over half a perfect crystal's. Glassy ones have 0.15 to 0.4 of it, and some lie between.", "The hybrid's gaps of these glasses can miss those of real films by about 2 eV either way. Silica's is 9.9 eV against a measured 8.9 (Afanas'ev and Stesmans, 2000), and MgO's barriers on GaN are 2.3 eV for holes and 0.1 for electrons, against a measured 1.2 and 2.8 (Supardan and colleagues, 2019)."], "quench_ps": 13.8, "partly_crystallised": false, "density_g_cm3": 2.279, "optical_permittivity_zz": 2.311, "gap_ev": {"r2scan": 4.743, "hse06": 5.769, "dielectric_dependent_pbe0": 7.282, "dielectric_dependent_pbe0_with_vibrations": 8.193}, "cations": {"Al": {"anions_around": 4.167, "median_bond_angstrom": 1.805}, "Si": {"anions_around": 3.926, "median_bond_angstrom": 1.625}}, "largest_force_left_ev_angstrom": 0.034, "structure_from_learned_potential": {"lattice_angstrom": [[12.148, 0.0, 0.0], [0.0, 12.148, 0.0], [0.0, 0.0, 12.148]], "sites_fractional": [["Al", 0.2988, 0.6554, 0.3958], ["Si", 0.0553, 0.5214, 0.9884], ["O", 0.0702, 0.4642, 0.3265], ["Al", 0.6055, 0.7812, 0.1499], ["N", 0.788, 0.3354, 0.8311], ["O", 0.0394, 0.8458, 0.8899], ["O", 0.782, 0.3701, 0.3743], ["Si", 0.1326, 0.8637, 0.7953], ["Si", 0.0969, 0.4078, 0.209], ["O", 0.1737, 0.5002, 0.9427], ["Si", 0.8217, 0.1464, 0.0718], ["O", 0.6209, 0.9001, 0.3906], ["Al", 0.7734, 0.8902, 0.072], ["O", 0.7721, 0.5283, 0.7655], ["N", 0.5223, 0.0192, 0.5628], ["O", 0.3271, 0.387, 0.8031], ["Si", 0.5063, 0.279, 0.2376], ["O", 0.7289, 0.9924, 0.6255], ["N", 0.6322, 0.8609, 0.0178], ["Si", 0.3606, 0.7494, 0.8443], ["O", 0.6023, 0.3812, 0.718], ["O", 0.7692, 0.1462, 0.4091], ["O", 0.2544, 0.1033, 0.2546], ["O", 0.2821, 0.8268, 0.5747], ["O", 0.6195, 0.6375, 0.1326], ["Si", 0.673, 0.5429, 0.0642], ["O", 0.2137, 0.2081, 0.7246], ["O", 0.3108, 0.0326, 0.6401], ["Al", 0.6113, 0.2848, 0.0263], ["O", 0.9703, 0.4595, 0.9076], ["O", 0.1296, 0.9402, 0.5079], ["Al", 0.5978, 0.8273, 0.8681], ["Si", 0.3216, 0.0839, 0.9778], ["O", 0.2763, 0.2934, 0.3571], ["O", 0.2595, 0.8965, 0.2099], ["Si", 0.3886, 0.7414, 0.5951], ["O", 0.9241, 0.9155, 0.6823], ["O", 0.0672, 0.0349, 0.1838], ["Si", 0.3007, 0.3091, 0.7005], ["Si", 0.196, 0.0111, 0.176], ["O", 0.3741, 0.7188, 0.2924], ["O", 0.3111, 0.2177, 0.9861], ["O", 0.2245, 0.0283, 0.046], ["Al", 0.1336, 0.7841, 0.5254], ["O", 0.9221, 0.0635, 0.5566], ["Al", 0.0073, 0.1565, 0.2347], ["O", 0.8132, 0.7009, 0.6323], ["Si", 0.3117, 0.4067, 0.2955], ["O", 0.4989, 0.7965, 0.5387], ["O", 0.4384, 0.0405, 0.0216], ["N", 0.9022, 0.5384, 0.4677], ["O", 0.9737, 0.3527, 0.4874], ["O", 0.6362, 0.2698, 0.2401], ["Si", 0.4075, 0.3057, 0.9933], ["O", 0.7249, 0.8427, 0.2141], ["Al", 0.4131, 0.1182, 0.5814], ["O", 0.8309, 0.0171, 0.0789], ["O", 0.9816, 0.1194, 0.3679], ["O", 0.8617, 0.798, 0.0111], ["Al", 0.28, 0.9587, 0.5044], ["Al", 0.4871, 0.9105, 0.0343], ["Si", 0.7421, 0.8597, 0.3525], ["O", 0.3188, 0.117, 0.4666], ["Si", 0.7749, 0.6657, 0.7554], ["O", 0.6337, 0.4213, 0.0637], ["Si", 0.03, 0.4743, 0.4539], ["Al", 0.0437, 0.9869, 0.6134], ["O", 0.4521, 0.8183, 0.9209], ["O", 0.0943, 0.7811, 0.6923], ["O", 0.3516, 0.6278, 0.8886], ["O", 0.7745, 0.5593, 0.9866], ["O", 0.2492, 0.823, 0.8441], ["O", 0.1235, 0.5186, 0.5338], ["O", 0.5159, 0.2784, 0.9085], ["N", 0.8617, 0.1178, 0.7664], ["O", 0.0212, 0.6519, 0.9857], ["O", 0.8558, 0.1961, 0.194], ["O", 0.2837, 0.3726, 0.5891], ["O", 0.485, 0.2632, 0.1018], ["O", 0.0665, 0.2802, 0.2036], ["O", 0.4427, 0.393, 0.2646], ["Si", 0.8751, 0.0699, 0.4232], ["O", 0.8961, 0.7101, 0.8103], ["Si", 0.2353, 0.0761, 0.7428], ["Si", 0.3697, 0.8494, 0.2736], ["Si", 0.7317, 0.3981, 0.7155], ["O", 0.3877, 0.432, 0.0054], ["O", 0.7749, 0.7424, 0.3998], ["Si", 0.5116, 0.9112, 0.4691], ["Si", 0.8462, 0.0279, 0.6702], ["O", 0.4505, 0.1792, 0.3045], ["O", 0.4187, 0.7473, 0.7258], ["O", 0.2315, 0.4221, 0.1913], ["O", 0.2953, 0.5052, 0.3818], ["O", 0.3124, 0.0573, 0.8489], ["O", 0.1744, 0.7213, 0.4069], ["O", 0.7021, 0.1822, 0.0289], ["O", 0.4751, 0.8536, 0.173], ["O", 0.4185, 0.2343, 0.6758], ["Al", 0.7607, 0.2471, 0.3086], ["Al", 0.3068, 0.4942, 0.9029], ["O", 0.8393, 0.9471, 0.3803], ["N", 0.3482, 0.6241, 0.5408], ["Si", 0.9558, 0.7529, 0.9341], ["N", 0.3921, 0.9239, 0.3916], ["Al", 0.8674, 0.6786, 0.4852], ["O", 0.6056, 0.1409, 0.7311], ["Al", 0.2658, 0.5014, 0.5345], ["Al", 0.9469, 0.7717, 0.6706], ["Si", 0.3223, 0.1699, 0.3442], ["Al", 0.8345, 0.466, 0.8928], ["N", 0.1243, 0.9951, 0.7425], ["O", 0.6713, 0.7157, 0.8143], ["O", 0.7826, 0.385, 0.596], ["O", 0.9002, 0.2019, 0.9751], ["O", 0.0368, 0.4786, 0.1134], ["Al", 0.5381, 0.2607, 0.7606], ["Si", 0.8511, 0.2149, 0.8519], ["O", 0.983, 0.7573, 0.5287], ["Si", 0.8498, 0.4083, 0.4802], ["Si", 0.6066, 0.0189, 0.6768], ["O", 0.589, 0.9316, 0.7744]]}, "structure_after_r2scan": {"lattice_angstrom": [[12.354, 0.181, 0.016], [0.181, 12.15, -0.175], [0.016, -0.175, 11.945]], "sites_fractional": [["Al", 0.2959, 0.6531, 0.3903], ["Si", 0.0581, 0.5249, 0.9872], ["O", 0.0696, 0.4653, 0.3235], ["Al", 0.6069, 0.7853, 0.1503], ["N", 0.7967, 0.338, 0.8314], ["O", 0.0417, 0.8444, 0.8925], ["O", 0.7876, 0.3719, 0.372], ["Si", 0.1339, 0.8661, 0.7982], ["Si", 0.0943, 0.4016, 0.2053], ["O", 0.1784, 0.511, 0.9472], ["Si", 0.8216, 0.1492, 0.0717], ["O", 0.6158, 0.8909, 0.3887], ["Al", 0.7683, 0.8935, 0.0711], ["O", 0.7779, 0.5295, 0.7654], ["N", 0.5205, 0.0134, 0.5627], ["O", 0.3298, 0.3832, 0.8134], ["Si", 0.5043, 0.2749, 0.2359], ["O", 0.7276, 0.9813, 0.6255], ["N", 0.6293, 0.8642, 0.0188], ["Si", 0.3616, 0.7505, 0.8447], ["O", 0.6106, 0.3794, 0.7172], ["O", 0.7652, 0.1512, 0.4165], ["O", 0.2511, 0.1026, 0.2566], ["O", 0.2804, 0.8255, 0.5732], ["O", 0.624, 0.642, 0.1334], ["Si", 0.6792, 0.5438, 0.0665], ["O", 0.2169, 0.21, 0.7264], ["O", 0.3086, 0.0313, 0.6384], ["Al", 0.6119, 0.291, 0.0199], ["O", 0.9805, 0.4685, 0.8953], ["O", 0.1276, 0.9415, 0.51], ["Al", 0.5971, 0.8284, 0.8675], ["Si", 0.3228, 0.0882, 0.9801], ["O", 0.2758, 0.2933, 0.3595], ["O", 0.2604, 0.8961, 0.2031], ["Si", 0.386, 0.7388, 0.5917], ["O", 0.9261, 0.9143, 0.686], ["O", 0.0678, 0.0336, 0.1836], ["Si", 0.3017, 0.3095, 0.7046], ["Si", 0.1954, 0.012, 0.1737], ["O", 0.3689, 0.7154, 0.2864], ["O", 0.3156, 0.2225, 0.9891], ["O", 0.2238, 0.036, 0.0437], ["Al", 0.1327, 0.7851, 0.5242], ["O", 0.9162, 0.0607, 0.5612], ["Al", 0.0032, 0.1547, 0.2376], ["O", 0.8183, 0.7037, 0.6319], ["Si", 0.3066, 0.4016, 0.2915], ["O", 0.494, 0.7898, 0.5335], ["O", 0.4353, 0.0416, 0.0283], ["N", 0.9042, 0.5381, 0.4694], ["O", 0.9788, 0.3527, 0.4845], ["O", 0.6318, 0.2673, 0.2471], ["Si", 0.4094, 0.3097, 0.9902], ["O", 0.7252, 0.8452, 0.2128], ["Al", 0.4113, 0.1138, 0.5824], ["O", 0.8221, 0.0201, 0.079], ["O", 0.9733, 0.1149, 0.3699], ["O", 0.8602, 0.8039, 0.0077], ["Al", 0.2764, 0.9559, 0.5039], ["Al", 0.4847, 0.9109, 0.0371], ["Si", 0.7399, 0.8591, 0.3531], ["O", 0.3213, 0.1183, 0.4666], ["Si", 0.782, 0.6664, 0.7552], ["O", 0.6346, 0.4258, 0.0618], ["Si", 0.0307, 0.4742, 0.4536], ["Al", 0.0407, 0.9881, 0.6182], ["O", 0.4528, 0.8179, 0.921], ["O", 0.0971, 0.7842, 0.6906], ["O", 0.3534, 0.6292, 0.8868], ["O", 0.784, 0.5545, 0.9946], ["O", 0.2499, 0.8252, 0.8462], ["O", 0.1222, 0.52, 0.5345], ["O", 0.5168, 0.2832, 0.9028], ["N", 0.8485, 0.1098, 0.7749], ["O", 0.0198, 0.6555, 0.995], ["O", 0.8525, 0.1974, 0.1974], ["O", 0.2828, 0.3785, 0.5969], ["O", 0.4911, 0.264, 0.0968], ["O", 0.0605, 0.276, 0.2055], ["O", 0.4363, 0.3883, 0.2641], ["Si", 0.8686, 0.0705, 0.4269], ["O", 0.9025, 0.7082, 0.8103], ["Si", 0.2349, 0.0767, 0.7448], ["Si", 0.3667, 0.8458, 0.2703], ["Si", 0.7375, 0.3977, 0.7159], ["O", 0.3891, 0.4361, 0.0134], ["O", 0.7788, 0.7428, 0.3974], ["Si", 0.5068, 0.9047, 0.4675], ["Si", 0.8403, 0.0215, 0.6728], ["O", 0.4468, 0.1749, 0.2961], ["O", 0.4179, 0.747, 0.7237], ["O", 0.2268, 0.4084, 0.1856], ["O", 0.2869, 0.5042, 0.3765], ["O", 0.3152, 0.0582, 0.8488], ["O", 0.1737, 0.7222, 0.4023], ["O", 0.7091, 0.1924, 0.0174], ["O", 0.474, 0.8512, 0.1745], ["O", 0.419, 0.2346, 0.6745], ["Al", 0.7568, 0.2478, 0.3123], ["Al", 0.3098, 0.4989, 0.9104], ["O", 0.8301, 0.9489, 0.3837], ["N", 0.346, 0.6213, 0.5367], ["Si", 0.9583, 0.7551, 0.9365], ["N", 0.3882, 0.9208, 0.3912], ["Al", 0.8705, 0.6799, 0.4834], ["O", 0.6059, 0.1399, 0.7265], ["Al", 0.2627, 0.5021, 0.5327], ["Al", 0.9516, 0.7701, 0.6713], ["Si", 0.3228, 0.169, 0.3434], ["Al", 0.846, 0.4677, 0.8914], ["N", 0.1247, 0.9982, 0.7473], ["O", 0.6787, 0.7189, 0.8147], ["O", 0.7891, 0.3835, 0.5949], ["O", 0.9051, 0.2007, 0.9796], ["O", 0.0359, 0.4709, 0.1075], ["Al", 0.5409, 0.2632, 0.7536], ["Si", 0.8473, 0.2125, 0.8583], ["O", 0.9852, 0.7554, 0.5266], ["Si", 0.8554, 0.4091, 0.4793], ["Si", 0.606, 0.0151, 0.6757], ["O", 0.5862, 0.9321, 0.7751]]}, "run_times": ["r²SCAN and HSE06 on the channel's crystal in our DFT code (4 atoms): 11 s on 16 vCPUs (Intel Xeon).", "melt, quench and vibrations of the glass with PET-MAD, 6 runs (122 atoms): 3,260 to 3,949 s each on 4 vCPUs (AMD EPYC).", "r²SCAN relaxation of the glass in our DFT code, 6 runs (122 atoms): 110 to 464 s each on 16 vCPUs (AMD EPYC, Intel Xeon).", "levels of the glass in our DFT code, once with HSE06 and twice with dielectric-dependent PBE0, 6 runs (122 atoms): 209 to 330 s each on 16 vCPUs (AMD EPYC, Intel Xeon).", "melt and quench of the insulator on the channel with PET-MAD, 10 runs (304 atoms): 671 to 2,157 s each on 16 vCPUs (AMD EPYC, Intel Xeon).", "r²SCAN relaxation of the stack in our DFT code, 10 runs (394 atoms): 447 to 1,573 s each on 16 vCPUs (AMD EPYC, Intel Xeon)."]}